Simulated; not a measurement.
{"formula": "Ni2As", "space_group": "P4/nmm", "property": "orbital make-up of the electronic states", "method": {"name": "r²SCAN, with Löwdin's projections of the states", "program": "our DFT code", "known_error": "In our tests on 61 crystals, our DFT code and VASP agreed within 0.05 eV on a centre and 1 point on a share nine times in ten, but another choice of orbitals often changes a share by 10 to 60% of itself, and typically moves a centre by 0.1 eV, or by 0.3 for an early metal's d and 0.7 for a metal's p."}, "notes": ["Our DFT code projects the states on free atoms' orbitals, made orthogonal by Löwdin's method, and our own script averages over energy, so counts and shares are approximate.", "A shell's centre is the mean energy of the middle 80% of its filled states, over all its element's atoms, and its marks are the means around their 10% and 90% points. Its count includes its share of the bonds, so a formally empty shell has one too.", "Energies are from the Fermi level, and states are counted down to −12 eV, or −17 for As 4s and As 4p. A shell may have gaps between its marks, so its centre is a mean and needn't be a level. Weight in a distant band can pull a mark far out, and the centre too.", "Densities of states are of both spins, and are converged to about 5%, except beside narrow peaks and in dips. Those at the Fermi level are averaged over about 0.1 eV, so beside a steep edge they take in its tail.", "The rest of the states lies in shells that aren't named, such as most elements' outer s, or in no orbital, as between the atoms. Most metals' empty p shells aren't projected on, so their neighbours' counts and shares take in part of that weight."], "caution": "The crystal's structure or ground state is in some doubt; see the notes after the results.", "values": {"filled_shells": {"Ni 3d": {"electrons_per_atom": 8.9, "centre_eV": -2.2, "lower_mark_eV": -4.3, "upper_mark_eV": -0.9}, "As 4s": {"electrons_per_atom": 1.7, "centre_eV": -12.6, "lower_mark_eV": -13.8, "upper_mark_eV": -7.2}, "As 4p": {"electrons_per_atom": 3.8, "centre_eV": -5.28, "lower_mark_eV": -7.3, "upper_mark_eV": -2.2}}, "states_at_the_fermi_level_per_eV_per_atom": 0.9, "mean_states_per_eV_per_atom_in_ranges_from_the_fermi_level": {"−1.5 to 0 eV": 1.26, "−0.3 to 0 eV": 0.74, "0 to 0.3 eV": 0.77, "0 to 1.5 eV": 0.49}, "shares_at_the_fermi_level_percent": {"Ni 3d": 70, "As 4p": 21, "As 4s": 3, "the rest": 6}, "states_at_the_fermi_level_per_eV_per_atom_of_its_element": {"Ni 3d": 0.95, "As 4s": 0.078, "As 4p": 0.57}}, "structure": {"origin_choice": 2, "cell": {"a": 3.576, "c": 5.803}, "sites": [["Ni", "2a", 0.75, 0.25, 0], ["Ni", "2c", 0.25, 0.25, 0.3352], ["As", "2c", 0.25, 0.25, 0.7297]], "relaxed_in": "r²SCAN", "starting_structure": "a calculated one from the Alexandria database"}, "ground_state": {"method": "r²SCAN", "program": "our DFT code", "energy_above_hull_meV_per_atom": 43, "magnetic_order": "none"}, "notes_on_the_results": {"notes": ["Within 1.5 eV of the Fermi level the density of states, per eV and atom and averaged over about 0.1 eV, is highest (3.15) at −1.25 eV. It stays above half of that from −1.48 to −0.98 eV. Within 1.5 eV of the Fermi level it is lowest (0.30) at the upper end of that range.", "The remaining notes are on the crystal's structure and ground state.", "Another structure of this formula, one built by analogy with a form of Pd₂As, in space group Cmc2_1, lies 33 meV per atom below the crystal."]}, "run_times": {"this_property": ["Our DFT code, r²SCAN single point with density of states (6 atoms, 600 k-points, 3,888-point k-mesh for the density of states): 54 s on 4 vCPUs (Intel Xeon)."]}}